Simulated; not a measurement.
{"formula": "CoBe", "space_group": "Pm-3m", "property": "magnetic moments under pressure", "method": {"name": "r²SCAN, from cells of slightly less and more volume with the shape and atoms relaxed, at 0 K", "program": "dft", "known_error": "In our tests of r²SCAN on three strongly magnetic metals, the net moment's fall with pressure was within 12% of the measured one in two of them, but three times too small in YFe₂, and in 29 crystals whose d ln m/d ln V was 1 or more, another meta-GGA found no magnetic order in half, and typically differed by a factor of two in the rest."}, "notes": ["The remaining notes are on the crystal's structure and ground state.", "r²SCAN puts the magnetic metals Cr, Fe and Co too low in energy beside many of their compounds, so one that has been made can seem unstable, most of all where that element is among its competing phases.", "r²SCAN can give a metal moments that are too large, or that the real one lacks, and can choose the wrong order."], "caution": "The crystal's structure or ground state is in some doubt; see the notes after the results.", "values": {"log_moment_slope_with_log_volume": 3.47, "hydrostatic_bulk_modulus_GPa": 208}, "structure": {"cell": {"a": 2.573}, "sites": [["Co", "1a", 0, 0, 0], ["Be", "1b", 0.5, 0.5, 0.5]], "relaxed_in": "r²SCAN", "starting_structure": "a measured one from the Crystallography Open Database"}, "ground_state": {"method": "r²SCAN", "program": "dft", "energy_above_hull_meV_per_atom": 4, "magnetic_order": "ferromagnetic", "kind_of_order_is_decided_in_this_method": false}, "notes_on_the_results": {"notes": ["With 2% less and more volume (steps of 0.02 in ln V), and the shape and atoms relaxed, in the same magnetic order, the pressure changes by +4.35 and −3.97 GPa, which is a bulk modulus of 208 GPa.", "The integral of the spin density's size, which is 0.29 μB per atom, changes by −6.15% when squeezed and by +7.74% when stretched, so d ln m/d ln V is 3.47. The net moment changes by −0.023 and +0.030 μB per formula unit.", "The remaining notes are on the crystal's structure and ground state.", "The magnetic order is undecided, since the lowest states are too close to rank with confidence."]}, "run_times": {"this_property": ["r²SCAN relaxation in a fixed cell, 3 runs (2 atoms, 11,664 k-points, spin-polarised, 1 step): 10 to 12 s each on 4 vCPUs (AMD EPYC), summing to 33 s."]}}